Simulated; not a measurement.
{"formula": "La12Ru6Sn", "space_group": "Im-3", "property": "electric field gradients and quadrupole couplings", "method": {"name": "r²SCAN", "program": "dft", "known_error": "In our tests on 74 crystals, 83 quadrupole couplings of various elements lay typically 10% from the measured ones, and within 25% four times in five, though small ones can be far off."}, "notes": ["The gradients are for atoms at rest. Vzz is the tensor's principal value of largest size. A coupling is the size of eQVzz/h, for the isotope's tabulated quadrupole moment Q (Stone, IAEA, INDC(NDS)-0833, 2021).", "Spin–orbit coupling is left out, which can move the gradients at and beside Sn. In our tests it moved some heavy elements' by next to nothing, and Bi's in Bi₂Se₃ by over half."], "caution": "Some of these results are doubtful; see the notes after them.", "values": {"sites": {"La": {"Vzz_1e21_V_per_m2": -12.3, "asymmetry": 0.32, "Vzz_axis": "along ⟨110⟩", "isotope": "139La", "quadrupole_coupling_size_MHz": 61.4, "highest_NQR_line_MHz": 13.0}, "Ru": {"Vzz_1e21_V_per_m2": 6.06, "asymmetry": 0.81, "isotope": "101Ru", "quadrupole_coupling_size_MHz": 67.4, "highest_NQR_line_MHz": 18.4}, "Sn": {"Vzz_1e21_V_per_m2": 0.0}}}, "structure": {"cell": {"a": 10.304}, "sites": [["La", "24g", 0, 0.1949, 0.3115], ["Ru", "12e", 0.1334, 0, 0.5], ["Sn", "2a", 0, 0, 0]], "relaxed_in": "r²SCAN", "starting_structure": "a calculated one from the Alexandria database"}, "ground_state": {"method": "r²SCAN", "program": "dft", "energy_above_hull_meV_per_atom": 86, "magnetic_order": "none"}, "notes_on_the_results": {"notes": ["At Ru, a coarser mesh of k-points may change the gradient by up to a quarter, or by 0.04 × 10²¹ V/m² where it is small.", "Where the asymmetry is near 1, Vzz's sign and axis say little."]}, "run_times": {"this_property": ["r²SCAN single point with electric field gradients, 2 runs (19 atoms): 14 s (6×6×6 k-mesh) and 19 s (7×7×7 k-mesh) on 16 vCPUs (Intel Xeon)."]}}